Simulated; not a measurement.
{"formula": "ScNbPt2Sn2", "space_group": "Pmn2_1", "property": "Seebeck coefficient against doping and temperature", "of": {"carriers": "electrons"}, "method": {"name": "Boltzmann equation at a constant relaxation time, on HSE06's bands with spin–orbit coupling, as our own script fitted them to its levels and r²SCAN's", "program": "The DFT code and BoltzTraP2 26.3.1", "known_error": "In our tests on 16 doped crystals with gaps under 1 eV in r²SCAN, it missed 66 measured coefficients by 20 μV/K in the median, and nine in ten by under 70. Our checks add no k-points between the lines that a note describes, so a value can occasionally be off by several times what they show, above all where many bands cross near an edge, as in a supercell."}, "notes": ["In an intermetallic compound of a transition metal, HSE06 can make the gap far too wide.", "Each mass is that of one parabolic band with as many electrons and the same conductivity or Seebeck coefficient. Those are of the electrons alone, and count the undoped crystal's own among them.", "The values without an axis are for grains of all orientations side by side.", "While one sign of carrier conducts, the coefficient depends on how the relaxation time changes with energy, and not on its length. The second set of values has scattering in proportion to the density of states, which in doped crystals missed measurements by more, nearly always falling short, and sometimes had the wrong sign.", "Doping only moves the Fermi level in the static crystal's bands, which is crude at 10²¹ per cm³. Phonon drag and polarons are left out, and whether the crystal can be so doped or so heated isn't calculated.", "The remaining notes are on the crystal's structure and ground state.", "In an intermetallic compound, boride, carbide or silicide of a transition metal, the gap in r²SCAN can be too wide as well as too narrow."], "caution": "Some of these results are doubtful; see the notes after them.", "structure": {"cell": {"a": 4.45, "b": 8.914, "c": 6.298}, "sites": [["Sc", "2a", 0, 0.1229, 0], ["Nb", "2a", 0, 0.6254, 0.009], ["Pt", "2a", 0, 0.3842, 0.2664], ["Pt", "2a", 0, 0.865, 0.2437], ["Sn", "2a", 0, 0.1219, 0.4953], ["Sn", "2a", 0, 0.6292, 0.5146]], "relaxed_in": "r²SCAN", "starting_structure": "a calculated one from the Open Quantum Materials Database"}, "values": {"net_doping_per_cm3": [1e+18, 1e+19, 1e+20, 1e+21], "seebeck_coefficient_microvolt_per_K": {"300 K": [-535, -340, -162, -56], "600 K": [-644, -448, -258, -113], "900 K": [-298, -504, -322, -154]}, "seebeck_coefficient_with_scattering_by_density_of_states_microvolt_per_K": {"300 K": [-458, -265, -103, -16], "600 K": [-562, -367, -179, -44], "900 K": [-140, -413, -236, -77]}, "seebeck_coefficient_by_axis_microvolt_per_K": {"a": {"300 K": [-538, -342, -165, -57], "600 K": [-646, -451, -260, -112], "900 K": [-134, -496, -322, -151]}, "b": {"300 K": [-522, -326, -144, -27], "600 K": [-609, -411, -219, -79], "900 K": [-502, -470, -279, -120]}, "c": {"300 K": [-538, -342, -166, -61], "600 K": [-654, -457, -267, -121], "900 K": [-445, -520, -333, -163]}}, "conductivity_over_relaxation_time_1e18_per_ohm_m_s": {"300 K": [0.03, 0.3, 2.8, 20], "600 K": [0.025, 0.25, 2.4, 20], "900 K": [0.046, 0.22, 2.1, 18]}, "conductivity_over_relaxation_time_by_axis_1e18_per_ohm_m_s": {"a": {"300 K": [0.036, 0.35, 3.4, 26], "600 K": [0.031, 0.31, 3.0, 24], "900 K": [0.067, 0.27, 2.6, 22]}, "b": {"300 K": [0.016, 0.16, 1.5, 5.7], "600 K": [0.011, 0.11, 1.0, 5.7], "900 K": [0.014, 0.08, 0.75, 5.1]}, "c": {"300 K": [0.038, 0.38, 3.6, 30], "600 K": [0.034, 0.34, 3.3, 29], "900 K": [0.056, 0.3, 3.0, 27]}}, "undoped_seebeck_coefficient_microvolt_per_K": {"600 K": 9, "900 K": -5}, "undoped_seebeck_coefficient_with_scattering_by_density_of_states_microvolt_per_K": {"600 K": 103, "900 K": 136}, "undoped_seebeck_coefficient_by_axis_microvolt_per_K": {"a": {"600 K": 271, "900 K": 173}, "b": {"600 K": -603, "900 K": -358}, "c": {"600 K": -270, "900 K": -208}}, "undoped_conductivity_over_relaxation_time_1e18_per_ohm_m_s": {"600 K": 0.0014, "900 K": 0.041}, "undoped_conductivity_over_relaxation_time_by_axis_1e18_per_ohm_m_s": {"a": {"600 K": 0.0023, "900 K": 0.069}, "b": {"600 K": 0.00036, "900 K": 0.0095}, "c": {"600 K": 0.0014, "900 K": 0.044}}, "undoped_carriers_of_each_sign_per_cm3": {"600 K": 2.6e+16, "900 K": 9.1e+17}, "fermi_level_above_the_conduction_band_bottom_eV": {"300 K": [-0.09, -0.03, 0.05, 0.2], "600 K": [-0.25, -0.13, 0.0, 0.18], "900 K": [-0.41, -0.26, -0.08, 0.15]}, "conductivity_mass_in_electron_masses": {"300 K": [0.94, 0.94, 0.99, 1.4], "600 K": [1.1, 1.1, 1.2, 1.4], "900 K": [1.3, 1.3, 1.3, 1.6]}, "seebeck_mass_in_electron_masses": {"300 K": [1.4, 1.4, 1.5, 1.9], "600 K": [1.6, 1.6, 1.7, 2.1], "900 K": [1.8, 1.9, 1.9, 2.1]}, "highest_power_factor_over_relaxation_time_1e10_W_per_m_K2_s": {"300 K": 7.7, "600 K": 25, "900 K": 43}, "doping_at_that_power_factor_per_cm3": {"300 K": 2e+20, "600 K": 1e+21, "900 K": 1e+21}, "seebeck_coefficient_at_that_power_factor_microvolt_per_K": {"300 K": -130, "600 K": -113, "900 K": -154}, "gap_of_these_bands_eV": 0.88}, "ground_state": {"method": "r²SCAN", "program": "dft", "energy_above_hull_meV_per_atom": 14, "magnetic_order": "none"}, "notes_on_the_results": {"notes": ["The bands are r²SCAN's, corrected by a fit to HSE06's own levels at 50 k-points. Near the edges the fit misses a point that is left out of it by about 7 meV, on average.", "The bands have a gap of 0.88 eV, against a gap of 0.58 eV in r²SCAN with spin–orbit coupling. HSE06 was made self-consistent on a thin k-mesh, which can widen a narrow gap by about 0.05 eV.", "Within 0.3 eV of their bottom, the conduction bands have minima at the zone-boundary point k = (0.5, 0, 0) (one valley), at the zone-boundary point k = (0.5, 0, 0) (one valley, 0.02 eV higher), at Γ (one valley, 0.20 eV higher), at the zone-boundary point k = (0.5, 0, 0) (one valley, 0.26 eV higher) and further off at other points. Here k is in the reciprocal axes of the conventional cell. Valleys with a barrier of under 15 meV between them count as one. Where two bands cross, the interpolation can make the crossing look like a valley.", "The sums count the calculated bands' states within 1.2 eV of the band edges, with BoltzTraP2's limit on the Fermi function's argument (fd._FD_XMAX) set to 60. For the second set, our script finds the mean squared velocity at each energy in bins of 0.005 meV, on up to eight randomly shifted k-meshes.", "BoltzTraP2 interpolated the bands from 441 k-points that symmetry leaves distinct, and misses further points near the edges by about 1 meV. The crystal's lattice planes lie up to 8.9 Å apart, so each k-point near a band edge was put on a line of 12 across the zone, at right angles to those planes. As a check, the sums were repeated with lines of half as many, and with a Fourier series that is smoother from one line to the next, each time with other random shifts. That changes the given tables of Seebeck coefficients and conductivities by 3% or less, with a coefficient's size taken as at least 86 μV/K and at most 500.", "The undoped crystal's own electrons and holes change the coefficient by 10 μV/K or more up to 10¹⁹ per cm³ at 900 K, and the second set's often at heavier doping and lower temperature too. Those values hang on the gap, and on giving electrons and holes the same relaxation time.", "The undoped values hang on the gap, and the coefficient above all on the assumption that electrons and holes have the same relaxation time. At 900 K the two sets disagree even in its sign, so the bands alone don't settle it. At 600 K they hold only for a perfect crystal, since a real one's defects can outnumber so few carriers. At 300 K so few carriers cross the gap that they aren't given.", "The highest power factor is sought among the dopings of 10¹⁷ to 10²¹ per cm³ that give the coefficient the carriers' own sign, and leave the Fermi level within 0.5 eV of the gap. At 600 and 900 K it is still rising at one of those limits.", "The remaining notes are on the crystal's structure and ground state.", "The crystal lies 14 meV per atom above another structure of this formula, one from our own calculations in space group I-42d."]}, "run_times": {"this_property": ["r²SCAN+SOC single point with band energies, 7 runs (12 atoms, 80 k-points): from 21 s (bands at 8 k-points) to 63 s (bands at 81 k-points) on 16 vCPUs, summing to 4.4 min.", "Gaussian-process model of a hybrid's correction to the bands, 4 runs: 1 to 3 s each on 4 vCPUs (AMD EPYC), summing to 9 s.", "HSE06+SOC single point with band energies, 4 runs (12 atoms, 18 k-points, light settings): from 61 s to 94 s (both of those: bands at 9 k-points) on 32 vCPUs (AMD EPYC), summing to 5.4 min.", "r²SCAN+SOC single point with band energies, 3 runs (12 atoms, 80 k-points): from 91 s (bands at 80 k-points) to 96 s (bands at 79 k-points) on 16 vCPUs (Intel Xeon), summing to 4.7 min.", "BoltzTraP2, band interpolation and Boltzmann transport, 3 runs (12 atoms, 28 bands): from 30 s (441 irreducible k-points) to 35 s (326 irreducible k-points) on 4 vCPUs (AMD EPYC), summing to 97 s.", "BoltzTraP2, band interpolation and search for valleys (12 atoms, 28 bands, 209 irreducible k-points): 6 s on 4 vCPUs (AMD EPYC).", "Together these used 5.4 vCPU-hours."]}}